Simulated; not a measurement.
{"formula": "CsC2AsH6Se2", "space_group": "C2/c", "property": "electronic permittivity and Born charges", "method": {"name": "HSE06 perturbation theory, with the ions held, on the structure from r²SCAN", "program": "dft", "known_error": "In our tests of HSE06 on 19 crystals without moments, the electronic permittivity was typically 2% from the measured one, and at worst 35% too low."}, "notes": ["The indices and the reflectance, at normal incidence, hold well below the gap and above the vibrations, and the polarisability is by Clausius and Mossotti's relation. A single permittivity is a mean over directions, and the single index and the reflectance follow from the mean electronic permittivity. The principal indices are listed lowest first, and the birefringence is their spread.", "Tensors have x along a and y in the plane of a and b, and a Born tensor is that of the atom at its site's listed position, with a row for each direction of the field. An element's sites are numbered in the structure's order.", "The structure's stability wasn't tested in HSE06.", "The remaining notes are on the crystal's structure and ground state.", "The gap in r²SCAN is typically 20 to 30% too narrow, by our tests."], "structure": {"cell": {"a": 9.955, "b": 10.143, "c": 9.826, "beta": 116.33}, "sites": [["Cs", "4e", 0, 0.1084, 0.25], ["C", "8f", 0.1338, 0.4451, 0.9064], ["As", "4e", 0, 0.6729, 0.25], ["H", "8f", 0.0676, 0.4812, 0.4304], ["H", "8f", 0.1996, 0.3876, 1.0081], ["H", "8f", 0.2058, 0.4925, 0.8636], ["Se", "8f", 0.137, 0.2102, 0.6574]], "relaxed_in": "r²SCAN", "starting_structure": "a measured one from the Crystallography Open Database"}, "values": {"electronic_permittivity": 3.11, "refractive_index": 1.76, "principal_refractive_indices": [1.68, 1.738, 1.866], "birefringence": 0.185, "reflectance_below_the_gap": 0.076, "electronic_polarisability_Å3_per_formula_unit": 21.9, "electronic_permittivity_tensor": [[3.36, 0, -0.26], [0, 3.02, 0], [-0.26, 0, 2.95]], "born_charges_e": [{"site": "Cs", "mean": 1.29, "tensor": [[1.31, 0, -0.11], [0, 1.29, 0], [-0.03, 0, 1.26]]}, {"site": "C", "mean": -0.49, "tensor": [[-0.5, -0.1, 0.05], [-0.02, -0.54, 0.05], [0.07, -0.1, -0.43]]}, {"site": "As", "mean": 1.89, "tensor": [[2.7, 0, -0.58], [0, 1.62, 0], [-0.7, 0, 1.35]]}, {"site": "H1", "mean": 0.04, "tensor": [[0.06, -0.07, 0.04], [0, 0, 0.08], [-0.05, 0.04, 0.04]]}, {"site": "H2", "mean": 0.08, "tensor": [[0.05, -0.04, 0.02], [-0.01, 0.06, -0.01], [-0.01, -0.06, 0.14]]}, {"site": "H3", "mean": 0.04, "tensor": [[0, -0.02, -0.09], [-0.01, 0.09, -0.09], [0.02, -0.03, 0.04]]}, {"site": "Se", "mean": -1.26, "tensor": [[-1.61, 0.18, 0.33], [0.17, -1.07, -0.14], [0.34, -0.12, -1.1]]}]}, "ground_state": {"method": "r²SCAN", "program": "dft", "energy_above_hull_meV_per_atom": 70, "magnetic_order": "none"}, "run_times": {"this_property": ["HSE06 single point (24 atoms, 12 k-points): 18 s on 16 vCPUs (AMD EPYC).", "HSE06 DFPT permittivity and Born charges with their ground state (24 atoms, 12 k-points, further k-points of its own for the field's response): 75 s on 32 vCPUs (AMD EPYC).", "Together these used 45 vCPU-minutes."]}}